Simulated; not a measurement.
{"formula": "MnO2", "space_group": "Fd-3m", "property": "lattice thermal conductivity", "of": {"temperature_K": 600}, "method": {"name": "the phonons' Boltzmann equation with three-phonon, four-phonon and isotope scattering but none by spins, and wave-like tunnelling between branches, on forces from r²SCAN+U", "program": "The DFT code, phono3py 4.13 and FourPhonon 1.3, with our own scripts for the force constants", "known_error": "In our test of r²SCAN near 300 K on 44 crystals that are bonded in three dimensions, it lay typically 13% above single crystals' measured values and 50% above polycrystals', and one in ten was off by a factor of 2. None of those was a metal or a magnet, or held hydrogen."}, "notes": ["The conductivity is a mean over directions, for the perfect lattice as it is at 0 K, whether or not that survives to this temperature.", "The force constants were fitted to the forces in 48 randomly displaced supercells, with Born charges found by perturbation theory with PBEsol+U, on the crystal as relaxed in that, with a U of 3.9 eV on Mn.", "The forces are those of the ferromagnetic state that was calculated, at 0 K. Heat that the spins carry is left out, and so is their scattering of phonons. That scattering would lower the lattice's part, above all where the spins are disordered. In our test at 300 K, MnF₂, MnO and MnTe, and NiO and Fe₂O₃ with a U, came out at 0.7 to 1.4 times their measured conductivities, but Cr₂O₃ at 3.4 times.", "The strongest bonds set the cubic forces' share, which says little of a loosely held atom.", "The carriers' medians are weighted by the heat that each mode carries, and that of the free path needn't be the product of the other two. These medians follow whichever modes still carry the heat, so more scattering can raise them.", "Branches are counted from the lowest at each wavevector.", "The phonons' mesh has 729 wavevectors, and a listed mode's share of the heat is that of all its equivalent wavevectors together. The modes nearest Γ also stand for the longer waves that the mesh misses, so their shares, and those of the lowest frequencies, depend on the mesh.", "Tunnelling between branches is in the conductivity, and is left out of the shares of the heat and of the medians.", "The heat capacity and the diffusivity too are the vibrations' alone.", "Wavevectors q are in the reciprocal axes of the conventional cell.", "The remaining notes are on the crystal's structure and ground state.", "In our tests on oxides, the gap in r²SCAN with a U missed measured ones by 0.5 eV on average, and was about as often too wide as too narrow.", "r²SCAN+U can choose the wrong magnetic order, or give one to a crystal that really has none."], "caution": "The crystal's structure or ground state is in some doubt; see the notes after the results.", "structure": {"origin_choice": 2, "cell": {"a": 8.07}, "sites": [["Mn", "16c", 0, 0, 0], ["O", "32e", 0.2356, 0.2356, 0.2356]], "relaxed_in": "r²SCAN+U (U = 1.7 eV on Mn)", "starting_structure": "a calculated one from the Materials Project"}, "values": {"conductivity_W_per_m_K": 20, "isotopically_pure_conductivity_W_per_m_K": 20, "conductivity_in_100_nm_grains_W_per_m_K": 13, "frequency_below_which_heat_is_carried_in_100_nm_grains_cm-1": {"50%": 126, "90%": 336}, "percent_of_heat_by_the_lowest_three_branches_in_100_nm_grains": 67, "lattice_thermal_diffusivity_mm2_per_s": 5.8, "isochoric_heat_capacity_MJ_per_m3_K": 3.41, "heat_carriers": {"median_free_path_nm": 40, "median_speed_km_per_s": 3.6, "median_lifetime_ps": 10, "percent_of_heat_capacity_that_carries_half_the_heat": 1.8}, "frequency_below_which_heat_is_carried_cm-1": {"50%": 100, "90%": 274}, "percent_of_heat_by_frequency_cm-1": {"0 to 50": 12, "50 to 100": 35, "100 to 150": 28, "150 to 200": 7, "200 to 250": 6, "250 to 300": 5, "300 to 350": 1, "350 to 400": 2, "over 400": 5}, "percent_of_heat_by_branch": {"1": 20, "2": 31, "3": 26, "4": 3, "5": 3, "6": 3, "7 to 36": 14}, "modes_that_carry_the_most_heat": [{"branch": 3, "at": "q = (1/9, 1/9, 1/9)", "equivalent_wavevectors": 8, "frequency_cm-1": 58, "speed_km_per_s": 7.2, "lifetime_ps": 27, "percent_of_heat": 4.6}, {"branch": 3, "at": "q = (2/9, 0, 0)", "equivalent_wavevectors": 6, "frequency_cm-1": 59, "speed_km_per_s": 6.4, "lifetime_ps": 46, "percent_of_heat": 4.3}, {"branch": 3, "at": "q = (2/9, 2/9, 0)", "equivalent_wavevectors": 12, "frequency_cm-1": 87, "speed_km_per_s": 5.8, "lifetime_ps": 28, "percent_of_heat": 3.6}, {"branch": 1, "at": "q = (1/9, 1/9, 1/9)", "equivalent_wavevectors": 8, "frequency_cm-1": 30, "speed_km_per_s": 3.6, "lifetime_ps": 82, "percent_of_heat": 3.5}, {"branch": 2, "at": "q = (1/9, 1/9, 1/9)", "equivalent_wavevectors": 8, "frequency_cm-1": 30, "speed_km_per_s": 3.6, "lifetime_ps": 82, "percent_of_heat": 3.5}, {"branch": 3, "at": "q = (1/3, 1/9, 1/9)", "equivalent_wavevectors": 24, "frequency_cm-1": 100, "speed_km_per_s": 5.8, "lifetime_ps": 14, "percent_of_heat": 3.2}, {"branch": 2, "at": "q = (1/3, 1/9, 1/9)", "equivalent_wavevectors": 24, "frequency_cm-1": 63, "speed_km_per_s": 4.5, "lifetime_ps": 20, "percent_of_heat": 2.9}, {"branch": 2, "at": "q = (1/3, 1/3, 1/9)", "equivalent_wavevectors": 24, "frequency_cm-1": 83, "speed_km_per_s": 4.5, "lifetime_ps": 16, "percent_of_heat": 2.1}], "heat_capacity_weighted_anharmonic_linewidth_percent_of_frequency": 0.9, "cubic_forces_at_classical_thermal_displacements_percent_of_harmonic": 17, "four_phonon_percent_of_heat_carrying_phonons_scattering": 5, "tunnelling_percent_of_conductivity": 3}, "ground_state": {"method": "r²SCAN+U", "program": "dft", "energy_above_hull_meV_per_atom": 67, "magnetic_order": "ferromagnetic"}, "notes_on_the_results": {"notes": ["The conductivity would be 6% higher without four-phonon scattering, and 1% lower in the relaxation-time approximation.", "Our own correction for the longest sound waves, which phono3py's mesh samples poorly, gives 10% of the conductivity.", "The grains' walls are taken to scatter every phonon. The conductivity in grains includes 0.55 W/(m K) of tunnelling, which was calculated again with the walls' scattering added to the modes' widths.", "By the fitted force constants, the lowest optical mode at Γ is 177 cm⁻¹, with 77% of its kinetic energy on Mn and 23% on O; and the lowest mode of the waves that double the cell, at L, is 86 cm⁻¹, moving the atoms mostly across the wavevector, with 65% of its kinetic energy on Mn and 35% on O. A mode can be low because its atoms are heavy, so these shares needn't show which atom is held most loosely.", "A separate calculation of its harmonic spectrum, by frozen waves, found no imaginary mode at its own wavevectors.", "The remaining notes are on the crystal's structure and ground state.", "The crystal lies 67 meV per atom above another structure of this formula, a measured one (COD 1514234) in space group P4_2/mnm.", "The gap depends on the magnetic order: on the k-points of the final runs in r²SCAN+U, an order with opposed spins at +4.6 meV per Mn has a gap about 0.4 eV wider than the given order's."]}, "run_times": {"this_property": ["Drawing of randomly displaced supercells: 1 s on 4 vCPUs (AMD EPYC).", "r²SCAN+U single point, 48 runs (spin-polarised): from 10 s (36 atoms, 12 k-points) to 29 s (60 atoms, 12 k-points) on 16 vCPUs (AMD EPYC), summing to 14 min.", "r²SCAN+U single point, 4 runs (36 atoms, 9 k-points, spin-polarised): 24 to 27 s each on 4 vCPUs (AMD EPYC), summing to 1.7 min.", "PBEsol+U single point, 2 runs (12 atoms, spin-polarised): 8 s (4×4×4 k-mesh) and 12 s (7×7×7 k-mesh) on 4 vCPUs (AMD EPYC).", "PBEsol+U relaxation (12 atoms, 4×4×4 k-mesh, spin-polarised, 5 steps): 12 s on 4 vCPUs (AMD EPYC).", "PBEsol+U single point with band energies, 3 runs (12 atoms, 7×7×7 k-mesh, spin-polarised): from 10 s (bands at 6 k-points) to 18 s (bands at 34 k-points) on 4 vCPUs (AMD EPYC), summing to 42 s.", "PBEsol+U DFPT permittivity and Born charges with their ground state (12 atoms, 5×5×5 k-mesh, further k-points of its own for the field's response, spin-polarised): 13 s on 16 vCPUs (AMD EPYC).", "phono3py and FourPhonon, phonon Boltzmann transport with three-phonon scattering and randomly sampled four-phonon processes, after a fit of force constants to given forces (12 atoms, 729 three-phonon q-points): 61 s on 16 vCPUs (AMD EPYC).", "Together these used 4.4 vCPU-hours."]}}